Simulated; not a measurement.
{"formula": "K5OBrCl2", "space_group": "Immm", "property": "electric field gradients and quadrupole couplings", "method": {"name": "r²SCAN+rVV10", "program": "dft", "known_error": "In our tests on 74 crystals, 83 quadrupole couplings of various elements lay typically 10% from the measured ones, and within 25% four times in five, though small ones can be far off."}, "notes": ["The gradients are for atoms at rest. Vzz is the tensor's principal value of largest size. A coupling is the size of eQVzz/h, for the isotope's tabulated quadrupole moment Q (Stone, IAEA, INDC(NDS)-0833, 2021). A site's number counts its element's sites in the structure's order.", "The remaining notes are on the crystal's structure and ground state.", "The gap in r²SCAN+rVV10 is typically 20 to 30% too narrow, by our tests."], "values": {"sites": {"K1": {"Vzz_1e21_V_per_m2": -10.1, "asymmetry": 0.28, "isotope": "39K", "quadrupole_coupling_size_MHz": 14.8, "highest_NQR_line_MHz": 7.48}, "K2": {"Vzz_1e21_V_per_m2": -5.01, "asymmetry": 0.21, "isotope": "39K", "quadrupole_coupling_size_MHz": 7.3, "highest_NQR_line_MHz": 3.68}, "O": {"Vzz_1e21_V_per_m2": -2.01, "asymmetry": 0.59, "isotope": "17O", "quadrupole_coupling_size_MHz": 1.24, "highest_NQR_line_MHz": 0.352}, "Br": {"Vzz_1e21_V_per_m2": 2.72, "asymmetry": 0.23, "isotope": "79Br", "quadrupole_coupling_size_MHz": 20.3, "highest_NQR_line_MHz": 10.2}, "Cl": {"Vzz_1e21_V_per_m2": -0.82, "asymmetry": 0.7, "Vzz_axis": "along c (towards a neighbouring K)", "isotope": "35Cl", "quadrupole_coupling_size_MHz": 1.63, "highest_NQR_line_MHz": 0.878}}}, "structure": {"cell": {"a": 4.975, "b": 7.226, "c": 14.91}, "sites": [["K", "2a", 0, 0, 0], ["K", "8l", 0, 0.2607, 0.3747], ["O", "2b", 0, 0.5, 0.5], ["Br", "2d", 0.5, 0, 0.5], ["Cl", "4i", 0, 0, 0.2085]], "relaxed_in": "r²SCAN+rVV10", "starting_structure": "a calculated one from the Alexandria database"}, "ground_state": {"method": "r²SCAN+rVV10", "program": "dft", "energy_above_hull_meV_per_atom": 21, "magnetic_order": "none"}, "notes_on_the_results": {"notes": ["By Löwdin's projections, Cl's p orbital along the axis of Vzz holds 1.93 electrons, and the two across it 1.94 each on average. These counts move charge from anions to cations, so they compare only between sites with like neighbours, and to about 0.03 electron. In our tests an imbalance of under 0.2 electron followed the gradient poorly."]}, "run_times": {"this_property": ["r²SCAN+rVV10 single point with electric field gradients (9 atoms, 135 k-points): 19 s on 4 vCPUs (Intel Xeon).", "r²SCAN+rVV10 single point (9 atoms, 135 k-points): 35 s on 4 vCPUs (Intel Xeon).", "Together these used 3.6 vCPU-minutes."]}}